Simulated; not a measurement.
{"formula": "HfNbSb", "space_group": "Pnma", "property": "Mössbauer parameters", "of": {"nucleus": "121Sb"}, "method": {"name": "r²SCAN", "program": "dft", "known_error": "In our tests its isomer shifts missed 16 measured ones by 0.5 mm/s on average, and its quadrupole couplings missed 83 measured ones of various elements, three of them Sb's, by 10% in the median."}, "notes": ["The parameters are for atoms at rest. Velocities are for the γ ray of 37.13 keV. The coupling is eQVzz, for the ground level's tabulated quadrupole moment Q of −543 mb (Stone, IAEA, INDC(NDS)-0833, 2021).", "The isomer shift is against InSb, from the density at the nucleus by a straight line that is fitted to the measured shifts of 16 sites. In our tests that line put InSb itself at +0.47 mm/s, and not at zero. How well it ranks similar crystals hasn't been tested.", "Spin–orbit coupling is left out, which can move the gradients at and beside Hf and Sb. In our tests it moved some heavy elements' by next to nothing, and Bi's in Bi₂Se₃ by over half."], "values": {"sites": {"Sb": {"isomer_shift_mm_per_s": 2.72, "quadrupole_coupling_mm_per_s": -2.85, "Vzz_1e21_V_per_m2": 6.51, "asymmetry": 0.3, "Vzz_axis": "at 87° to its shortest bond (to Nb)"}}}, "structure": {"cell": {"a": 7.328, "b": 3.764, "c": 8.945}, "sites": [["Hf", "4c", 0.0586, 0.25, 0.1667], ["Nb", "4c", 0.1285, 0.25, 0.5624], ["Sb", "4c", 0.2425, 0.25, 0.8612]], "relaxed_in": "r²SCAN", "starting_structure": "a calculated one from the Alexandria database"}, "ground_state": {"method": "r²SCAN", "program": "dft", "energy_above_hull_meV_per_atom": 0, "magnetic_order": "none"}, "notes_on_the_results": {"notes": ["By Löwdin's projections, Sb's valence shell holds 1.37 s and 3.60 p electrons, of which the p orbital along the axis of Vzz holds 1.20 electrons, and the two across it 1.20 each on average. These counts move charge from anions to cations, so they compare only between sites with like neighbours, and to about 0.03 electron. In our tests an imbalance of under 0.2 electron followed the gradient poorly. In a few test crystals an s electron was worth about −19 mm/s of shift, and a p electron +1."]}, "run_times": {"this_property": ["r²SCAN single point with electric field gradients, 2 runs (12 atoms): 14 s (360 k-points) and 24 s (720 k-points) on 16 vCPUs (AMD EPYC).", "r²SCAN single point (12 atoms, 360 k-points): 18 s on 16 vCPUs (AMD EPYC).", "Together these used 15 vCPU-minutes."]}}